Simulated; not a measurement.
{"formula": "YCu2Sn", "space_group": "P6_3/mmc", "property": "electric field gradients and quadrupole couplings", "method": {"name": "r²SCAN", "program": "dft", "known_error": "In our tests on 74 crystals, 83 quadrupole couplings of various elements lay typically 10% from the measured ones, and within 25% four times in five, though small ones can be far off."}, "notes": ["The gradients are for atoms at rest. Vzz is the tensor's principal value of largest size. A coupling is the size of eQVzz/h, for the isotope's tabulated quadrupole moment Q (Stone, IAEA, INDC(NDS)-0833, 2021).", "Spin–orbit coupling is left out, which can move the gradients at and beside Sn. In our tests it moved some heavy elements' by next to nothing, and Bi's in Bi₂Se₃ by over half."], "caution": "Some of these results are doubtful; see the notes after them.", "values": {"sites": {"Y": {"Vzz_1e21_V_per_m2": 1.19, "asymmetry": 0.0}, "Cu": {"Vzz_1e21_V_per_m2": -1.75, "asymmetry": 0.0, "Vzz_axis": "along c (towards a neighbouring Cu)", "isotope": "63Cu", "quadrupole_coupling_size_MHz": 9.32, "highest_NQR_line_MHz": 4.66}, "Sn": {"Vzz_1e21_V_per_m2": 2.59, "asymmetry": 0.0}}}, "structure": {"cell": {"a": 4.42, "c": 8.779}, "sites": [["Y", "2c", "1/3", "2/3", 0.25], ["Cu", "4f", "1/3", "2/3", 0.5985], ["Sn", "2a", 0, 0, 0]], "relaxed_in": "r²SCAN", "starting_structure": "a calculated one from the Alexandria database"}, "ground_state": {"method": "r²SCAN", "program": "dft", "energy_above_hull_meV_per_atom": 78, "magnetic_order": "none"}, "notes_on_the_results": {"notes": ["By Löwdin's projections, Cu's d orbitals hold 9.73 electrons, and dxy + dx²−y² − (dxz + dyz)/2 − dz² is −0.01, with z along the axis of Vzz. These counts move charge from anions to cations, so they compare only between sites with like neighbours, and to about 0.03 electron. A positive imbalance makes Vzz more positive, but uneven p orbitals, which aren't counted, often outweigh it.", "At Y and Sn, a coarser mesh of k-points may change the gradient by up to a quarter, or by 0.04 × 10²¹ V/m² where it is small."]}, "run_times": {"this_property": ["r²SCAN single point with electric field gradients (8 atoms, 3,610 k-points): 12 s on 16 vCPUs (AMD EPYC).", "r²SCAN single point with electric field gradients (8 atoms, 1,800 k-points): 57 s on 4 vCPUs (Intel Xeon).", "r²SCAN single point (8 atoms, 726 k-points): 37 s on 4 vCPUs (Intel Xeon).", "Together these used 9.5 vCPU-minutes."]}}